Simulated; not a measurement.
{"formula": "LiH", "space_group": "Fm-3m", "property": "the elastic constants, and the bulk, shear and Young's moduli", "method": {"name": "small strains, starting from the crystal as relaxed in vdW-DF2", "program": "VASP 6.6.1", "run_in": "vdW-DF2", "as_run": ["VASP strained the relaxed crystal, in vdW-DF2."], "in_general": "The cell is strained slightly along each independent direction, its atoms are relaxed, and the elastic constants are read from the stresses, in the ground state's own method and magnetic order. The moduli are Hill's means for a dense polycrystal at 0 K. They say how a perfect crystal gives at first, and nothing of when it yields or breaks. Our DFT code, VASP or ABINIT gives the forces and stresses, and our own scripts fit the constants to them. Outside our DFT code they also relax the atoms, and they correct VASP's stress for its cutoff."}, "notes": ["VASP strained the relaxed crystal, in vdW-DF2."], "values": {"bulk_modulus_in_GPa": 35, "shear_modulus_in_GPa": 38, "Young's_modulus_in_GPa": 84}, "structure": {"cell": {"a": 4.033}, "sites": [["Li", "4a", 0, 0, 0], ["H", "4b", 0.5, 0.5, 0.5]], "relaxed_in": "vdW-DF2", "starting_structure": "a measured one, of the deuterated compound, from the Crystallography Open Database"}, "notes_on_the_results": {"notes": ["Elastic constants in GPa (atoms relaxed under strains of about 1%): C₁₁ = 66.2, C₁₂ = 18.7, C₄₄ = 52.9.", "A polycrystal, by Hill's mean: bulk modulus 34.6 GPa, shear modulus 38.3 GPa, Young's modulus 84.0 GPa, Poisson's ratio 0.10."]}, "run_times": {"this_calculation": ["The learned potential PET-OMat, finite-difference Hessian to precondition DFT's relaxation, 2 runs (2 atoms): 1 s each on 4 vCPUs (AMD EPYC).", "VASP, vdW-DF2 relaxation in a fixed cell for the elastic constants, 2 runs (2 atoms, 10×10×10 k-mesh, 1 step): 10 to 14 s each on 16 vCPUs (AMD EPYC).", "Together these used 6.5 vCPU-minutes."]}}